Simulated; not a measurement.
{"film": "amorphous In–Ga–Zn oxide (In:Ga:Zn = 1:3:6)", "defect": "an oxygen vacancy", "method": "Plane-wave PAW DFT in VASP 6.6.1, with the potentials In_d, Ga_d_GW, Zn, O and H, at 450 eV, in a periodic amorphous cell of about 72 metal atoms, made self-consistent at the one k-point (¼, ¼, ¼). Each run begins with a rough one in PBEsol, which in a charged cell gives a BRMIX warning, as it starts from neutral atoms. Every run is a single point at a structure that r²SCAN relaxed in our DFT code, in a cell that a learned potential had quenched. A defect's structure is a minimum from a search about one site. It needn't be the lowest there, nor its charge the stable one. The cell has one defect for about 100 O, and a uniform background cancels any charge. Its O are matched to the perfect film's by the least movement, which also names any vacant site, and a distance from the defect is from the nearest of that site and its H. r²SCAN and LAK are meta-GGAs, and HSE06 is a screened hybrid. A quadrupole coupling, as NMR sees it, is C_Q = eQV_zz/h, where V_zz is the largest principal value in size of the electric field gradient at the nucleus, with the atoms at rest and no spin. η is that tensor's asymmetry, from 0 to 1, and near 1 the sign of C_Q means little. Q is 2.85783 for ²H, −25.58 for ¹⁷O, 772 for ¹¹⁵In, 107 for ⁷¹Ga and 122 for ⁶⁷Zn, in mb (Pyykkö, Mol. Phys. 116, 1328, 2018), the last good to 8%. The cores are frozen, so their polarisation is left out. The atoms described are any H, any hydroxyl's O, the nearest metal to any H on metal and, where electrons are trapped, the nearby metal or pair of metals whose spheres gain most s electrons in r²SCAN. Beside an H, those must also match the metals that hold the electrons in our DFT code. If that leaves no O or no metal, the most changed one is added, which is that within 4 Å whose 1s level the defect moves most, up or down. In, Ga and Zn count as bonded to O within 2.65, 2.35 and 2.5 Å, and to H within 2.45, 2.2 and 2.25, and H to O within 1.3.", "film's_making": "The film is modelled by 8 cubic, periodic and stoichiometric cells of 154 atoms, with no surface and no hydrogen of their own. A learned potential cooled each from a melt, at 10 K/ps from 1,900 to 700 K, at no pressure. r²SCAN relaxed the cells to zero pressure, though a cube keeps a shear stress of about 1 GPa, and aged them: it put a vacancy (neutral, and +2) or a proton at each O, or a hydride beside each metal atom, relaxed, undid that and relaxed again, and kept any form that was over 0.04 eV lower with no O–O or metal–metal bond. A wider search can still find lower ones. A sputtered or ALD film isn't made so, and its structure may differ.", "known_errors": "Against PySCF's r²SCAN with all electrons in 11 small molecules, the gradients at In, Ga and Zn were on average 10 to 12% too small with the usual potentials, and 2 to 4% with semicore ones, which free the next s and p shells. With either they were about 4% too small at O, and 3% too large at H. In four cells of amorphous InGaZnO₄, semicore potentials raised In's by 10%, Ga's by 9% and Zn's by 4%. No value here is corrected for that. In five defects' cells with the usual potentials, a cutoff of 600 eV or four k-points moved an element's in r²SCAN by under 1% on average. No larger cell was tried, and no second code has repeated a film.", "lab_check": "Against seven measured couplings of Zn, Ga and O in crystalline oxides and hydroxides, r²SCAN's median miss was 20%, which misses our bar of 15%, LAK's 20% and HSE06's 18%. r²SCAN's were 20 to 26% too small at three Ga, 43% at the one Zn, and up to 17% too large at three O. With semicore potentials, which we tried afterwards, its median miss was 18%. We found none at In or H, or in a film.", "series": "Quadrupole couplings: oxygen vacancies in amorphous In–Ga–Zn oxide (In:Ga:Zn = 1:3:6)", "cell": {"name": "cell 2, site 124, from a later search", "atoms_with_no_defect": "In7 Ga21 Zn42 O84", "side_Å": 12.38, "film's_density_g/cm³": 5.44}, "charge": "+2", "metals_about_the_vacant_site_in_the_perfect_film": "GaZn2", "atoms_within_4_Å_of_the_defect_or_described_below,_by_their_numbers_in_this_cell,_xyz_in_Å": "the vacant site: 0.00 0.00 0.00; Zn 49: -0.01 2.32 -0.29; Zn 57: -2.32 0.08 -0.64; O 139: 1.31 1.57 -1.44; Ga 24: 1.23 -0.99 2.00; O 130: -1.87 1.86 -0.11; O 116: -1.10 0.50 -2.45; O 145: -1.01 -2.19 -1.36; O 93: -0.38 -1.84 2.12; O 98: 2.18 -1.80 0.69; Zn 48: -1.43 -2.50 0.55; Ga 8: -0.41 -1.20 -2.72; O 101: -2.68 -1.08 0.86; O 129: 1.54 0.70 2.60; O 99: 1.43 -1.27 -2.72; O 117: 0.06 3.03 1.58; Zn 61: -1.86 2.36 1.79; Zn 41: 2.18 2.25 1.58; In 1: 2.53 -2.26 -1.27; Zn 54: -2.09 -1.02 2.88; O 86: -1.68 0.99 3.26; In 6: 0.26 2.07 -3.21; Ga 23: 3.05 2.08 -1.10; O 92: 3.74 1.18 0.30", "about_this_form": ["A wider search in r²SCAN has since found a lower form at this site and charge."], "nuclei": [{"nucleus": "¹⁷O of atom 130", "is": "the most changed O within 4 Å", "neighbours_(and_how_many_O_each_metal_has)": "Zn at 1.92 Å (4 O), Zn at 1.92 Å (4 O), Zn at 1.96 Å (4 O), In at 2.15 Å (6 O)", "from_the_defect_Å": 2.64, "in_the_perfect_film": "Zn at 1.94 Å (4 O), Zn at 1.95 Å (5 O), Zn at 1.97 Å (4 O), In at 2.08 Å (6 O)", "moved_from_there_Å": 0.13, "in_the_perfect_film_in_r²SCAN": {"C_Q_MHz": 1.37, "η": 0.77}, "C_Q_MHz": {"r²SCAN": 1.87, "LAK": 1.82, "HSE06": 1.91}, "η": {"r²SCAN": 0.33, "LAK": 0.34, "HSE06": 0.38}}, {"nucleus": "⁶⁷Zn of atom 49", "is": "the most changed metal within 4 Å", "neighbours": "O at 1.90, 1.92, 2.00 and 2.13 Å; nearest metal Zn at 2.78 Å", "from_the_defect_Å": 2.34, "in_the_perfect_film": "O at 1.90, 1.95, 1.97 and 2.10 Å; nearest metal Zn at 2.75 Å", "moved_from_there_Å": 0.44, "in_the_perfect_film_in_r²SCAN": {"C_Q_MHz": 25.3, "η": 0.28}, "C_Q_MHz": {"r²SCAN": -28.3, "LAK": 28.5, "HSE06": -29.5}, "η": {"r²SCAN": 0.99, "LAK": 1.0, "HSE06": 0.95}}], "other_atoms_within_4_Å": {"columns": "the atom (and its neighbours), its distance from the defect in Å, C_Q in MHz in the perfect film in r²SCAN, the same here in r²SCAN, LAK and HSE06, and η here in r²SCAN", "rows": ["Zn 57 (4 O, was 5 O) 2.41 18.4 34.4 35.1 34.8 0.10", "O 139 (InGaZn, was InGaZn2) 2.50 2.24 4.38 4.11 4.49 0.39", "Ga 24 (4 O) 2.55 -9.8 25.4 25.6 26.4 0.48", "O 116 (InGa2Zn) 2.73 3.38 1.78 1.70 1.88 0.87", "O 145 (GaZn2) 2.77 4.95 5.10 4.74 5.27 0.50", "O 93 (GaZn3) 2.83 -1.41 -2.58 -2.49 -2.70 0.86", "O 98 (InGaZn) 2.91 5.47 5.68 5.44 5.83 0.79", "Zn 48 (4 O) 2.94 29.4 29.5 29.9 30.1 0.72", "Ga 8 (4 O) 3.00 -13.3 -14.7 -14.8 -15.5 0.84", "O 101 (Zn4) 3.01 1.63 2.10 1.98 2.20 0.59", "O 129 (GaZn3) 3.10 -1.86 -2.35 -2.21 -2.48 0.37", "O 99 (InGa2) 3.33 4.99 5.04 4.65 5.31 0.32", "O 117 (GaZn3) 3.42 3.34 -2.94 -2.85 -3.07 0.91", "Zn 61 (4 O) 3.50 30.3 27.7 28.2 27.9 0.36", "Zn 41 (5 O) 3.51 -25.7 -23.6 -24.2 -24.5 0.75", "In 1 (5 O) 3.62 178 174 171 183 0.84", "Zn 54 (5 O) 3.70 -11.3 14.1 14.5 14.2 0.36", "O 86 (GaZn3) 3.80 -2.61 -2.53 -2.34 -2.65 0.86", "In 6 (6 O) 3.83 256 -235 -233 -248 0.88", "Ga 23 (4 O) 3.85 25.6 28.5 28.7 29.6 0.55", "O 92 (Ga2Zn) 3.93 4.74 4.62 4.30 4.82 0.74"]}, "run_times": ["r²SCAN ground state, with core levels and field gradients, in VASP, 2 runs (153 to 154 atoms): 357 to 946 s each on 16 vCPUs (AMD EPYC, Intel Xeon).", "LAK ground state, with core levels and field gradients, in VASP (153 atoms): 559 s on 16 vCPUs (AMD EPYC).", "HSE06 ground state, with core levels and field gradients, in VASP (153 atoms): 2,880 s on 16 vCPUs (Intel Xeon)."]}